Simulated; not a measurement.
{"formula": "TlAgSe2", "space_group": "P6_3/mcm", "property": "relaxed structure and ground state", "method": {"name": "MS2", "program": "VASP 6.6.1", "in_general": "The crystal is relaxed with density functional theory in VASP, a plane-wave PAW code, using MS2, a meta-GGA functional, with spin. DFT starts from a learned potential's guess (PET-MAD or PET-OMat) where that lies near the starting structure, and from the starting structure too where the guess goes far. A few collinear magnetic orders are tried wherever a moment survives, and the relaxation keeps the starting symmetry unless such an order lowers it. All this is at 0 K, for perfectly ordered crystals, without zero-point energy, spin–orbit coupling, a Hubbard U or long-range dispersion forces. VASP gives the energies, forces and stresses, and our own optimiser moves the atoms and the cell, with the stress corrected for the finite cutoff. In our tests, runs on one structure settled in states up to 0.17 eV per atom apart, and volumes were up to 8% too small."}, "caution": "Some of these results are doubtful; see the notes after them.", "structure": {"cell": {"a": 10.269, "c": 7.258}, "sites": [["Tl", "2a", 0, 0, 0.25], ["Tl", "4c", "1/3", "2/3", 0.25], ["Ag", "6g", 0.2886, 0, 0.25], ["Se", "12i", 0.2032, 0.4064, 0]], "relaxed_in": "MS2", "starting_structure": "a measured one from the Crystallography Open Database", "before_relaxation": {"space_group": "P-31m", "cell": {"a": 9.7, "c": 8.25}, "sites": [["Tl", "2e", 0, 0, 0.242], ["Tl", "4h", "1/3", "2/3", 0.242], ["Ag", "6k", 0.35, 0, 0.242], ["Se", "6i", 0.142, 0.858, 0], ["Se", "6j", 0.142, 0.858, 0.5]]}}, "values": {"volume_Å3_per_atom": 27.62, "density_g_per_cm3": 7.07, "formation_energy_eV_per_atom": 0.126, "band_gap_eV": 0.0, "magnetic_order": "none"}, "measured": ["The calculation began from the structure of COD 1509541 (Kristallografiya 10 199 1965)."], "notes_on_the_results": {"notes": ["Relaxed TlAgSe₂: space group P6_3/mcm, 24 atoms in the primitive cell, 27.62 Å³ per atom, 7.07 g/cm³", "The crystal began in space group P-31m with 24 atoms in the primitive cell, and ended within 0.03 Å of this higher symmetry.", "Neighbours: Tl1 has 3 Ag at 2.96 Å and 2 Tl at 3.63 Å. Tl2 has 6 Se at 2.94 Å [TlSe₆ trigonal prism]. Ag has 4 Se at 2.57 Å and 1 Tl at 2.96 Å [AgSe₄ square]. Se has 2 Ag at 2.57 Å (132° apart) and 2 Tl at 2.94 Å.", "DFT ends in this structure both from the starting structure and from a learned potential's guess.", "Formation energy: 0.126 eV per atom, from hcp Tl (space group P6_3/mmc), fcc Ag (space group Fm-3m) and trigonal Se (space group P3_121).", "Magnetism: no moments. No lower state came from starting with parallel spins. The first, coarse run had moments, which died in the relaxation.", "Band gap (MS2): none, so it is a metal. The density of states at the Fermi level, averaged over about 0.1 eV, is 0.57 per eV per atom."], "on_the_method": {"caveats": ["This structure dates from 1965 and is probably wrong: it has flat rings of six Se, and most of its Tl has no bond to Se."]}}, "run_times": {"this_calculation": ["The learned potential PET-MAD, first guess at the structure, which DFT may not use (24 atoms): 13 s on 4 vCPUs (AMD EPYC).", "VASP, MS2 single point, 3 runs (24 atoms, light settings): from 15 min (12 k-points, spin-polarised) to 18 min (45 k-points) on 4 vCPUs (AMD EPYC), summing to 49 min.", "VASP, MS2 single point (24 atoms, 45 k-points, spin-polarised, light settings): 9.7 min on 16 vCPUs (Intel Xeon).", "The learned potential PET-OMat, finite-difference Hessian to precondition DFT's relaxation, 5 runs (24 atoms): 8 to 14 s each on 4 vCPUs, summing to 54 s.", "VASP, MS2 relaxation, 5 runs (24 atoms): from 8.9 min (12 k-points, 3 steps) to 1.9 h (36 k-points, spin-polarised, 7 steps) on 16 vCPUs (AMD EPYC), summing to 5.5 h.", "VASP, MS2 single point with band energies (24 atoms, 96 k-points, bands at 45 k-points): 37 min on 16 vCPUs (AMD EPYC).", "Together these used 105 vCPU-hours."]}}